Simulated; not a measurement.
{"step": "AlBr* + H* → Al* + HBr*", "face": "Mo(321)", "about": "Part of a network of reactions for the thermal atomic layer deposition of Mo on itself. The slab was cut from the crystal at rev-vdW-DF2's lattice (a = 3.149 Å), and is 8.2 Å thick, with its lowest 45% of atoms held. It has narrow (110) terraces, between close-packed steps. In rev-vdW-DF2's tests of this slab with Cl, CO and an adatom, a finer k-mesh than the energies' moved an energy of adsorption by up to 0.02 eV (0.9%), a wider cell (where the site was the same) by 0.010 eV (0.5%), and more held layers by 0.007 eV (0.4%), where the percentages are of those energies' mean size.", "method": "Plane-wave PAW DFT in our DFT code. rev-vdW-DF2 made the structures and vibrations, from starts that learned potentials proposed, and r²SCAN+rVV10, optB88-vdW and RPBE are single points on those structures. optB88-vdW is close kin to rev-vdW-DF2, so their agreement shows little, and RPBE has no dispersion, so it binds large fragments too weakly. A star marks what is adsorbed. Each fragment is alone in its cell on a clean face, where a film that grows is crowded and rough. Energies are electronic, with no zero-point energy unless they say so. The slab is Mo66, with its lowest 30 atoms held, in a cell of 1.11 nm² by 25 Å, with a dipole correction. Its k-mesh is 2×2 shifted for structures and 3×3 for energies, which are extrapolated from a Gaussian smearing of 0.2 eV. Each energy had a search for lower electronic states. rev-vdW-DF2's also tested for a magnet, and the other methods have spin only where it found one. Wavenumbers are with the slab held still, so by the reduced mass the stretch of a bond to one of its atoms is too low, by up to about half where that atom is much the lighter. Reactants and products are each at their lowest found, and apart, from runs that aren't among those timed here. Atoms count as bonded within 1.22 times the sum of their covalent radii plus 0.1 Å, and hollows of different stacking aren't told apart.", "search": "The learned potential PET-MAD began 36 scans and 80 guesses with the bonds half made, and refined the lowest, which it also tried at 24 other places. Another learned potential climbed from 32 copies of the lowest tops. DFT tried 1 of the lowest paths, and a lower one may exist. Moves between sites and conformers are taken to be faster than the step. One calculator jumped between all these structures, which is the likely cause of any warning on its trajectory's energy.", "known_errors": ["Against 15 barriers of small molecules on Ru, Rh, Ir and NiAl, derived from measurements (three are those of functionals that match molecular beams, one of them RPBE), the mean absolute error was 0.41 eV (46% of the mean size) in rev-vdW-DF2, 0.50 (55%) in r²SCAN+rVV10, 0.35 (39%) in optB88-vdW and 0.16 (18%) in RPBE. On average rev-vdW-DF2 put the 7 from the gas 0.56 eV (77%) too low, the 5 splittings on the surface 0.29 eV (31%) too low and the 3 recombinations 0.28 eV (22%) too high. In rev-vdW-DF2, 29 differences between them of over 0.2 eV (0.87 on average) were 58% off, and 86% had the right sign. So rev-vdW-DF2 missed our pass mark (0.2 eV and 25%, with differences under 50% off and 85% right in sign). RPBE met it. Trends between faces are barely tested. No measured case had a halogen, a precursor or a large ligand, or was on Mo or a silicide.", "In all 26 whole reactions that were checked against tabulated enthalpies (of metal halides, carbonyls and RuO₄), all four methods put the way from the gaseous precursor to the film too far uphill, by a mean 1.6 to 1.9 eV a molecule (47% to 57% of the mean size). Their spread doesn't show this error, and how it's shared among the steps is unknown.", "A random 162 steps were searched again on PET-MAD alone, about three times as hard and from another seed. In rev-vdW-DF2 its top was over 0.1 eV lower (about 14% of a typical barrier) in 24, and that much higher in 11. Only 10 of the lower ones were converged saddles that lead to the products, and those were at most 0.5 eV lower.", "As a test of the program alone, VASP made r²SCAN+rVV10 single points on the same structures for 1099 steps of smaller fragments without spin. Its barriers differed from our DFT code's by a mean 0.004 eV (0.6% of their mean size), and by at most 0.03."], "outcome": "On the lowest proposed path DFT couldn't converge this step's saddle, so the barrier is only an estimate, which may be too high or too low. The top is no stationary point: DFT relaxed it with its reacting coordinates held where PET-MAD's path was highest, and with springs on any other bond within the adsorbate that was about to part. ", "reaction_energy_eV": {"rev-vdW-DF2": 2.3, "r²SCAN+rVV10": 2.54, "optB88-vdW": 2.32, "RPBE": 2.32, "range": "0.24 eV, 10% of their mean size (0.24 eV without RPBE)", "signs": "agree"}, "in_rev-vdW-DF2": {"apart": {"AlBr*": "Al to 6 Mo; Br to 2 Mo", "H*": "H to 2 Mo", "Al*": "Al to 6 Mo", "HBr*": "Br to 2 Mo"}, "at_the_top": {"bonds_to_the_slab_Å": {"Al1–Mo(s)": [2.62, 2.67, 2.71, 2.91, 3.04, 3.1], "Br2–Mo(s)": [2.77, 2.8]}, "own_bonds_Å": {"Br2–H3": 1.45}, "bader_charge_e": 0.39, "bader_charges_e": {"Al1": 0.42, "Br2": -0.16, "H3": 0.13}, "work_function_eV": {"clean": 4.45, "with_it": 4.0}, "d_band_centre_of_the_bonded_atoms_when_clean_eV": -0.19, "largest_move_of_a_slab_atom_Å": 0.14, "wavenumbers_cm-1": "102i 51 68 110 147 227 239 266 2196", "structure_Å": "Al1 0.00 0.00 0.83; Br2 -3.77 0.71 2.42; H3 -2.81 1.76 2.67; Mo(s) -1.03 0.32 -1.55; Mo(s) 1.02 -1.57 -1.40; Mo(s) -0.05 2.70 -0.69; Mo(s) 1.99 0.87 -0.72; Mo(s) -2.90 -0.50 0.09; Mo(s) -1.02 -2.38 0.04; Mo(s) -5.00 1.38 0.00"}}, "run_times": ["a search for a fragment's poses with the learned potential PET-MAD (68 atoms): 134 s on 16 vCPUs (Intel Xeon).", "a search for a step's saddles with the learned potential PET-MAD (69 atoms): 2,045 s on 16 vCPUs (AMD EPYC).", "rev-vdW-DF2 search for a saddle and its ends in our DFT code, with the learned potential PET-MAD choosing the steps (69 atoms): 7,511 s on 16 vCPUs (Intel Xeon).", "rev-vdW-DF2 relaxation of a slab in our DFT code (66 atoms): 29 s on 16 vCPUs (AMD EPYC).", "rev-vdW-DF2 single point on a slab in our DFT code, with a search for lower electronic states, 3 runs (66 to 69 atoms): 16 to 556 s each on 16 vCPUs (AMD EPYC, Intel Xeon).", "r²SCAN+rVV10 single point on a slab in our DFT code, with a search for lower electronic states, 2 runs (66 to 69 atoms): 117 to 174 s each on 16 vCPUs (AMD EPYC).", "optB88-vdW single point on a slab in our DFT code, with a search for lower electronic states, 2 runs (66 to 69 atoms): 36 to 44 s each on 16 vCPUs (AMD EPYC).", "RPBE single point on a slab in our DFT code, with a search for lower electronic states, 2 runs (66 to 69 atoms): 34 to 46 s each on 16 vCPUs (AMD EPYC).", "searches for saddles and their ends with a learned potential, and not DFT (69 atoms): 33 s on one shared H100.", "rev-vdW-DF2 force constants of an adsorbate by finite differences in our DFT code (69 atoms): 256 s on 16 vCPUs (AMD EPYC)."]}